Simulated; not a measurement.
{"step": "NHNH* → 2 NH*", "face": "Ru(10-11)", "about": "Part of a network of reactions for the thermal atomic layer deposition of Ru on itself. The slab was cut from the crystal at rev-vdW-DF2's lattice (a = 2.711, c = 4.276 Å), and is 6.5 Å thick, with its lowest 50% of atoms held. In rev-vdW-DF2 its surface energy is 10% above that of the lowest face that was tried, (0001). In rev-vdW-DF2's tests of this slab with Cl, CO and an adatom, a finer k-mesh than the energies' moved an energy of adsorption by up to 0.02 eV (1.0%), a wider cell (where the site was the same) by 0.008 eV (0.4%), and more held layers by 0.09 eV (4.8%), where the percentages are of those energies' mean size.", "method": "Plane-wave PAW DFT in our DFT code. rev-vdW-DF2 made the structures and vibrations, from starts that learned potentials proposed, and r²SCAN+rVV10, optB88-vdW and RPBE are single points on those structures. optB88-vdW is close kin to rev-vdW-DF2, so their agreement shows little, and RPBE has no dispersion, so it binds large fragments too weakly. A star marks what is adsorbed. Each fragment is alone in its cell on a clean face, where a film that grows is crowded and rough. Energies are electronic, with no zero-point energy unless they say so. The slab is Ru56, with its lowest 28 atoms held, in a cell of 0.93 nm² by 22.5 Å, with a dipole correction. Its k-mesh is 2×2 shifted for structures and 3×3 for energies, which are extrapolated from a Gaussian smearing of 0.2 eV. Each energy had a search for lower electronic states. rev-vdW-DF2's also tested for a magnet, and the other methods have spin only where it found one. Wavenumbers are with the slab held still, so by the reduced mass the stretch of a bond to one of its atoms is too low, by up to about half where that atom is much the lighter. Reactants and products are each at their lowest found, and apart, from runs that aren't among those timed here. Free molecules and solids were relaxed in rev-vdW-DF2 too, in cells and meshes of their own, and each method has one cutoff for them and the slab. Atoms count as bonded within 1.22 times the sum of their covalent radii plus 0.1 Å, and hollows of different stacking aren't told apart.", "search": "The learned potential PET-MAD began 18 scans and 40 guesses with the bonds half made, and refined the lowest, which it also tried at 24 other places. Another learned potential climbed from 32 copies of the lowest tops. DFT tried 2 of the lowest paths, and a lower one may exist. Moves between sites and conformers are taken to be faster than the step. One calculator jumped between all these structures, which is the likely cause of any warning on its trajectory's energy.", "known_errors": ["Against 15 barriers of small molecules on Ru, Rh, Ir and NiAl, derived from measurements (three are those of functionals that match molecular beams, one of them RPBE), the mean absolute error was 0.41 eV (46% of the mean size) in rev-vdW-DF2, 0.50 (55%) in r²SCAN+rVV10, 0.35 (39%) in optB88-vdW and 0.16 (18%) in RPBE. On average rev-vdW-DF2 put the 7 from the gas 0.56 eV (77%) too low, the 5 splittings on the surface 0.29 eV (31%) too low and the 3 recombinations 0.28 eV (22%) too high. In rev-vdW-DF2, 29 differences between them of over 0.2 eV (0.87 on average) were 58% off, and 86% had the right sign. So rev-vdW-DF2 missed our pass mark (0.2 eV and 25%, with differences under 50% off and 85% right in sign). RPBE met it. Trends between faces are barely tested. No measured case had a halogen, a precursor or a large ligand, or was on Mo or a silicide.", "A random 162 steps were searched again on PET-MAD alone, about three times as hard and from another seed. In rev-vdW-DF2 its top was over 0.1 eV lower (about 14% of a typical barrier) in 24, and that much higher in 11. Only 10 of the lower ones were converged saddles that lead to the products, and those were at most 0.5 eV lower.", "As a test of the program alone, VASP made r²SCAN+rVV10 single points on the same structures for 1099 steps of smaller fragments without spin. Its barriers differed from our DFT code's by a mean 0.004 eV (0.6% of their mean size), and by at most 0.03."], "outcome": "The top is a saddle that was converged on DFT's forces, with a negative curvature along its mode. DFT relaxations from its two sides gave the structures before and after it. Those could stop at 0.05 eV/Å, so either may be a shelf and no true minimum.", "top_above_the_reactants_eV": {"rev-vdW-DF2": 0.57, "r²SCAN+rVV10": 0.61, "optB88-vdW": 0.56, "RPBE": 0.61, "range": "0.05 eV, 9% of their mean size (0.05 eV without RPBE)"}, "top_above_the_free_molecule_eV": {"rev-vdW-DF2": -2.84, "r²SCAN+rVV10": -3.07, "optB88-vdW": -2.77, "RPBE": -1.78, "range": "1.29 eV, 49% of their mean size (0.30 eV without RPBE)", "signs": "agree"}, "reaction_energy_eV": {"rev-vdW-DF2": -1.79, "r²SCAN+rVV10": -1.95, "optB88-vdW": -1.75, "RPBE": -1.67, "range": "0.28 eV, 16% of their mean size (0.20 eV without RPBE)", "signs": "agree"}, "rates": {"about": "By transition-state theory, at kT/h over the highest in free energy of the top and the two sides, with no tunnelling, diffusion or count of equivalent paths. Where two fragments meet, a constant is per site, and is to be multiplied by both coverages. The adsorbate's atoms vibrate harmonically on a rigid slab, with imaginary modes and those under 50 cm⁻¹ raised to that, which understates the entropy of what is loosely bound.", "°C": [200, 300, 400], "forward": {"rev-vdW-DF2_zero_point_change_to_the_top_eV": -0.1, "rev-vdW-DF2_prefactor_over_the_top_at_300_°C_per_s": "1.2e+13", "log10_rate_constant_per_s": {"rev-vdW-DF2": [7.9, 8.9, 9.6], "r²SCAN+rVV10": [7.5, 8.6, 9.3], "optB88-vdW": [8.1, 9.0, 9.7], "RPBE": [7.5, 8.5, 9.3], "range": [0.6, 0.5, 0.4], "range_without_RPBE": [0.6, 0.4, 0.4]}}, "backward": {"rev-vdW-DF2_zero_point_change_to_the_top_eV": -0.02, "rev-vdW-DF2_prefactor_over_the_top_at_300_°C_per_s": "7.0e+12", "log10_rate_constant_per_s": {"rev-vdW-DF2": [-12.1, -7.7, -4.6], "r²SCAN+rVV10": [-14.3, -9.5, -6.2], "optB88-vdW": [-11.5, -7.2, -4.2], "RPBE": [-11.2, -7.0, -4.0], "range": [3.1, 2.5, 2.2], "range_without_RPBE": [2.8, 2.3, 2.0]}}, "from_the_gas": {"about": "Of an ideal gas that is trapped at every collision, and then either leaves or takes this step, on 15 sites a nm².", "collisions_per_site_and_s_at_10_Pa": [15000.0, 13000.0, 12000.0], "log10_chance_per_collision": {"rev-vdW-DF2": [0.0, 0.0, 0.0], "r²SCAN+rVV10": [0.0, 0.0, 0.0], "optB88-vdW": [0.0, 0.0, 0.0], "RPBE": [0.0, 0.0, 0.0], "range": [0.0, 0.0, 0.0], "range_without_RPBE": [0.0, 0.0, 0.0]}}}, "in_rev-vdW-DF2": {"apart": {"NHNH*": "N to 2 Ru (×2)", "NH*": "N to 4 Ru"}, "along_the_path": {"before": {"eV_against_the_top_on_the_structures_mesh": -0.52, "parting_N1–N3_Å": 1.43, "bonded": "N to 2 Ru (×2)"}, "top": {"eV_against_the_top_on_the_structures_mesh": 0.0, "parting_N1–N3_Å": 1.89, "bonded": "N to 2 Ru (×2)"}, "after": {"eV_against_the_top_on_the_structures_mesh": -2.11, "parting_N1–N3_Å": 4.15, "bonded": "N to 3 Ru (×2)"}}, "at_the_top": {"bonds_to_the_slab_Å": {"N1–Ru(s)": [1.99, 1.99], "N3–Ru(s)": [2.01, 2.01]}, "own_bonds_Å": {"N1–H2": 1.03, "N3–H4": 1.03}, "bader_charge_e": -0.89, "bader_charges_e": {"N1": -0.83, "H2": 0.38, "N3": -0.83, "H4": 0.39}, "work_function_eV": {"clean": 5.2, "with_it": 4.52}, "d_band_centre_of_the_bonded_atoms_when_clean_eV": -1.38, "largest_move_of_a_slab_atom_Å": 0.13, "wavenumbers_cm-1": "560i 226 406 437 484 532 664 711 778 822 3340 3370", "structure_Å": "N1 0.00 0.00 1.35; H2 -0.15 0.00 2.37; N3 1.88 0.00 1.21; H4 2.13 0.00 2.21; Ru(s) -0.52 -1.45 0.09; Ru(s) -0.52 1.45 0.09; Ru(s) 2.12 1.38 -0.22; Ru(s) 2.12 -1.39 -0.22"}}, "notes": ["No barrier was sought between the gas and its adsorbed state."], "run_times": ["a search for a fragment's poses with the learned potential PET-MAD (60 atoms): 101 s on 16 vCPUs (Intel Xeon).", "a search for a step's saddles with the learned potential PET-MAD (60 atoms): 531 s on 16 vCPUs (Intel Xeon).", "rev-vdW-DF2 search for a saddle and its ends in our DFT code, with the learned potential PET-MAD choosing the steps (60 atoms): 381 s on 16 vCPUs (AMD EPYC).", "rev-vdW-DF2 relaxation of a slab in our DFT code (56 atoms): 27 s on 16 vCPUs (AMD EPYC).", "rev-vdW-DF2 single point on a slab in our DFT code, with a search for lower electronic states, 3 runs (56 to 60 atoms): 19 to 289 s each on 16 vCPUs (AMD EPYC).", "r²SCAN+rVV10 single point on a slab in our DFT code, with a search for lower electronic states, 2 runs (56 to 60 atoms): 134 to 318 s each on 16 vCPUs (AMD EPYC, Intel Xeon).", "optB88-vdW single point on a slab in our DFT code, with a search for lower electronic states, 2 runs (56 to 60 atoms): 45 to 97 s each on 16 vCPUs (AMD EPYC, Intel Xeon).", "RPBE single point on a slab in our DFT code, with a search for lower electronic states, 2 runs (56 to 60 atoms): 65 to 98 s each on 16 vCPUs (Intel Xeon).", "searches for saddles and their ends with a learned potential, and not DFT (60 atoms): 17 s on one shared H100.", "rev-vdW-DF2 force constants of an adsorbate by finite differences in our DFT code (60 atoms): 221 s on 16 vCPUs (AMD EPYC)."]}